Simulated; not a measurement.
{"formula": "Rb2CrBr4Cl2", "space_group": "Cmme", "property": "magnetic ground state among collinear orders", "method": {"name": "r²SCAN+U+rVV10 (U = 1 eV on Cr)", "program": "dft", "known_error": "On oxides and halides with a U in our tests, it told rightly whether a magnet has a net moment or is an antiferromagnet in 158 of 184, missed measured ordered moments by 0.3 μB on average, and gave an order to 10 of 11 that really have none. Its competing phases and elements may have used any of our builds. Put on one zero, their energies agreed within 0.13 meV per atom in nine of ten, but about one magnetic run in fifty ended in another state."}, "notes": ["The moments are spins alone, and a site's is that within a sphere whose radius is about 0.4 of its atom's shortest bond.", "A label such as Br3 counts that element's sites, in the structure's order.", "In our tests on five chlorides and bromides, the gap in r²SCAN with a U was up to 1.5 eV too narrow."], "caution": "Some of these results are doubtful; see the notes after them.", "structure": {"cell": {"a": 9.763, "b": 10.902, "c": 9.697}, "sites": [["Rb", "4a", 0.25, 0, 0], ["Rb", "4b", 0.25, 0, 0.5], ["Cr", "4g", 0, 0.25, 0.2359], ["Br", "4g", 0, 0.25, 0.4956], ["Br", "4g", 0, 0.25, 0.9813], ["Br", "8n", 0.2458, 0.25, 0.7503], ["Cl", "8m", 0, 0.0341, 0.2399]], "relaxed_in": "r²SCAN+U+rVV10 (U = 1 eV on Cr)", "starting_structure": "a calculated one from the Alexandria database"}, "values": {"magnetic_order": "antiferromagnetic", "kind_of_order_is_decided_in_this_method": true, "net_moment_μB_per_formula_unit": 0.0, "site_moments_μB": {"Cr": [2.72, -2.72], "Br3": [0.15, -0.15], "Br1": [0.03, -0.03], "Br2": [0.19, -0.19]}, "list_of_orders": [{"order": "spins opposed in none of the Cr–Cr pairs at 6.88 Å and all at 7.30 Å", "energy_meV_per_magnetic_atom": -0.7}, {"order": "spins opposed in none of the Cr–Cr pairs at 6.88 Å and half at 7.30 Å", "energy_meV_per_magnetic_atom": -0.3}, {"order": "parallel spins", "energy_meV_per_magnetic_atom": 0}, {"order": "the ground state's order (spins opposed in half of the Cr–Cr pairs at 6.88 Å and 3/4 at 7.30 Å)", "energy_meV_per_magnetic_atom": 10.1}, {"order": "spins opposed in all of the Cr–Cr pairs at 6.88 Å and half at 7.30 Å", "energy_meV_per_magnetic_atom": 20}]}, "ground_state": {"method": "r²SCAN+U+rVV10", "program": "dft", "energy_above_hull_meV_per_atom": 66}, "notes_on_the_results": {"notes": ["By their coarse meshes of k-points, the list's energies can be several meV off.", "The crystal's relaxation began in space group I4/mmm with 9 atoms in the primitive cell, and didn't keep that symmetry.", "Spins are parallel out to 6.69 Å, and opposed in all of the Cr–Cr pairs at 7.08 Å and in all at 7.12 Å. With its spins parallel, the net moment is 2.22 μB per formula unit, which counts the spin outside the spheres too.", "This is the lowest state found from nine collinear starts. The list's distances and energies, per Cr, are from rougher runs with fewer k-points, on the structure to which parallel spins first relaxed. With the two compared states relaxed and with the full k-points, this state lies 10.8 meV per Cr below parallel spins. The order that is lowest in the list ends 16.7 meV per Cr above this one. It seems to lack the change of structure that this one has. So that difference may be no coupling of the spins, and the pattern of the opposed spins is in doubt. The list leaves out further states, from +17.1 up.", "This order ends lower than in the list, after a relaxation that shifts atoms by up to 0.14 Å.", "Parallel spins gain 6.5 meV per Cr on leaving the crystal's symmetry, under which the electrons share a degenerate level's orbitals equally. That comes from filling some of those orbitals rather than others, together with the distortion, and mostly from the filling if the atoms hardly move. The comparison of the orders allows for it.", "The electrons with a U may settle in several states, and this is the lowest that a search found in this cell."]}}